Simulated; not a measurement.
{"formula": "MgSc4Se5", "space_group": "I4/m", "property": "electric field gradients and quadrupole couplings", "method": {"name": "r²SCAN", "program": "dft", "known_error": "In our tests on 74 crystals, 83 quadrupole couplings of various elements lay typically 10% from the measured ones, and within 25% four times in five, though small ones can be far off."}, "notes": ["The gradients are for atoms at rest. Vzz is the tensor's principal value of largest size. A coupling is the size of eQVzz/h, for the isotope's tabulated quadrupole moment Q (Stone, IAEA, INDC(NDS)-0833, 2021). A site's number counts its element's sites in the structure's order."], "caution": "Some of these results are doubtful; see the notes after them.", "values": {"sites": {"Mg": {"Vzz_1e21_V_per_m2": 0.14, "asymmetry": 0.0, "isotope": "25Mg", "quadrupole_coupling_size_MHz": 0.671, "highest_NQR_line_MHz": 0.201}, "Sc": {"Vzz_1e21_V_per_m2": 0.12, "asymmetry": 0.94, "Vzz_axis": "at right angles to c", "isotope": "45Sc", "quadrupole_coupling_size_MHz": 0.623, "highest_NQR_line_MHz": 0.121}, "Se1": {"Vzz_1e21_V_per_m2": 1.04, "asymmetry": 0.0}, "Se2": {"Vzz_1e21_V_per_m2": 1.45, "asymmetry": 0.6}}}, "structure": {"cell": {"a": 8.646, "c": 5.458}, "sites": [["Mg", "2a", 0, 0, 0], ["Sc", "8h", 0.1961, 0.3998, 0], ["Se", "2b", 0, 0, 0.5], ["Se", "8h", 0.098, 0.706, 0]], "relaxed_in": "r²SCAN", "starting_structure": "a calculated one from the Alexandria database"}, "ground_state": {"method": "r²SCAN", "program": "dft", "energy_above_hull_meV_per_atom": 64, "magnetic_order": "none"}, "notes_on_the_results": {"notes": ["At Sc, a coarser mesh of k-points changes the gradient by 27%.", "At Mg, Se1 and Se2, a coarser mesh of k-points may change the gradient by up to a quarter, or by 0.04 × 10²¹ V/m² where it is small.", "Where the asymmetry is near 1, Vzz's sign and axis say little."]}, "run_times": {"this_property": ["r²SCAN single point with electric field gradients, 2 runs (10 atoms): 15 s (1,215 k-points) and 23 s (2,048 k-points) on 16 vCPUs (AMD EPYC)."]}}